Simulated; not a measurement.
{"formula": "Ca6PtP2", "space_group": "P-62m", "property": "magnetic ground state among collinear orders", "method": {"name": "r²SCAN+rVV10", "program": "dft", "known_error": "On metals with no moment on V to Ni or in an f shell in our tests, it told rightly whether a magnet has a net moment or is an antiferromagnet in 4 of 7, gave moments to 7 of 18 that have no magnetic order, and made weak magnets' moments several times too large. Its competing phases and elements may have used any of our builds. Put on one zero, their energies agreed within 0.13 meV per atom in nine of ten, but about one magnetic run in fifty ended in another state."}, "notes": ["The moments are spins alone, and a site's is that within a sphere whose radius is about 0.4 of its atom's shortest bond.", "A label such as Ca1 counts that element's sites, in the structure's order.", "The values with spin–orbit coupling rest on a further run, with no atom moved and the spins started along c. All the others leave it out."], "caution": "Some of these results are doubtful; see the notes after them.", "values": {"magnetic_order": "ferromagnetic", "kind_of_order_is_decided_in_this_method": false, "net_moment_μB_per_formula_unit": 0.67, "magnetisation_T": 0.034, "site_moments_μB": {"Ca1": 0.04}, "spin_polarisation_at_fermi_level_percent": -58, "with_spin_orbit": {"net_spin_moment_μB_per_formula_unit": 0.41}, "without_it_on_the_same_k_points": {"net_spin_moment_μB_per_formula_unit": 0.51}, "list_of_orders": [{"order": "parallel spins", "energy_meV_per_magnetic_atom": 0}, {"order": "no moments", "energy_meV_per_magnetic_atom": 4.9}]}, "structure": {"cell": {"a": 7.703, "c": 4.424}, "sites": [["Ca", "3f", 0.4137, 0, 0], ["Ca", "3g", 0.7425, 0, 0.5], ["Pt", "1a", 0, 0, 0], ["P", "2d", "1/3", "2/3", 0.5]], "relaxed_in": "r²SCAN+rVV10", "starting_structure": "a calculated one from the Alexandria database"}, "ground_state": {"method": "r²SCAN+rVV10", "program": "dft", "energy_above_hull_meV_per_atom": 70}, "notes_on_the_results": {"notes": ["By their coarse meshes of k-points, the list's energies can be several meV off.", "The polarisation is averaged over about 0.1 eV, and is negative since it favours the minority spin.", "The magnetic order is undecided, since a rougher run with opposed spins, which are slight within the atomic spheres, ended near or below parallel spins and wasn't followed up. The values are for the lowest of the other states. DFT often gives a metal weak moments that the real one lacks, so this one's may not be real.", "No state is clearly lower than this one, of those found from seven collinear starts. The list's distances and energies, per magnetic atom, are from rougher runs with fewer k-points, on the structure relaxed from parallel spins. With the full k-points, and relaxed only where that promised a gain, the best other state lies 4.6 meV per magnetic atom higher. Most of the moment lies outside the spheres of the atoms that count as magnetic, so these energies aren't couplings between those atoms' spins. One rougher run, whose opposed spins are slight within the atomic spheres, ended 1.7 meV per magnetic atom below parallel spins, and isn't counted among the other states. So parallel spins may lead by less or not at all. The atoms that count as magnetic here are half of the Ca."]}}